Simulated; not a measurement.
{"formula": "CuAlHfS4", "space_group": "Imma", "property": "band gap", "method": {"name": "HSE06, without phonons or spin–orbit coupling, but for the values that name the coupling", "program": "dft", "known_error": "In our tests on nine compounds of Cu with an early transition metal, HSE06 was usually too wide, by 0.3 eV on average, and in two such oxides of Ag it was within 0.25."}, "notes": ["The change that spin–orbit coupling makes to the gap is from HSE06 made self-consistent with it."], "structure": {"cell": {"a": 7.129, "b": 7.208, "c": 10.253}, "sites": [["Cu", "4e", 0, 0.25, 0.6332], ["Al", "4c", 0.25, 0.25, 0.25], ["Hf", "4a", 0, 0, 0], ["S", "8h", 0, 0.0218, 0.2481], ["S", "8i", 0.2486, 0.25, 0.0067]], "relaxed_in": "r²SCAN", "starting_structure": "a calculated one from the Alexandria database"}, "values": {"band_gap_eV": 1.08, "gap_type": "direct", "valence_top_at": "Γ", "conduction_bottom_at": "Γ", "least_direct_gap_eV": 1.08, "band_gap_with_spin_orbit_eV": 1.08, "least_direct_gap_with_spin_orbit_eV": 1.08}, "ground_state": {"method": "r²SCAN", "program": "dft", "energy_above_hull_meV_per_atom": 40, "band_gap_eV": 0.37, "band_gap_with_spin_orbit_eV": 0.37, "magnetic_order": "none"}, "run_times": {"this_property": ["HSE06 single point, 2 runs (14 atoms): 16 s (16 k-points) and 25 s (4×4×4 k-mesh) on 16 vCPUs (AMD EPYC).", "HSE06+SOC single point (14 atoms, 16 k-points): 71 s on 16 vCPUs (AMD EPYC).", "Together these used 30 vCPU-minutes."]}}